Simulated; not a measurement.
{"formula": "RbCaCoH6", "space_group": "F-43m", "property": "band gap", "method": {"name": "HSE06, without phonons or spin–orbit coupling, but for the values that name the coupling", "program": "dft", "known_error": "In our tests on eight compounds of Cr, Fe, Co or Ni without moments, HSE06's gap was always wider than the measured one, by 0.5 to 2.3 eV, about as much as it lay above plain r²SCAN's."}, "notes": ["If this gap lies between the filled and the empty d levels of Co, HSE06 may overstate it, since in pyrite it sets such levels over 1 eV farther apart than GW does (Zhang and Jiang, 2021, Front. Chem. 9, 747972)."], "values": {"band_gap_eV": 4.28, "gap_type": "indirect, but nearly direct", "valence_top_at": "W", "conduction_bottom_at": "X", "least_direct_gap_eV": 4.3, "least_direct_gap_at": "X", "band_gap_with_spin_orbit_eV": 4.22}, "structure": {"cell": {"a": 7.528}, "sites": [["Rb", "4a", 0, 0, 0], ["Ca", "4b", 0.5, 0.5, 0.5], ["Co", "4c", 0.25, 0.25, 0.25], ["H", "24g", 0.0446, 0.25, 0.25]], "relaxed_in": "r²SCAN", "starting_structure": "a calculated one, made by putting other elements into a structure from the Materials Project or the Crystallography Open Database and relaxing it with the learned potential PET-OMat"}, "ground_state": {"method": "r²SCAN", "program": "dft", "energy_above_hull_meV_per_atom": 51, "band_gap_eV": 2.38, "magnetic_order": "none"}, "notes_on_the_results": {"notes": ["The gap with spin–orbit coupling is HSE06's, less the 0.06 eV that the coupling takes from the gap in r²SCAN on this structure."]}, "run_times": {"this_property": ["HSE06 single point with band energies (9 atoms, 5×5×5 k-mesh, bands at 3 k-points): 12 s on 16 vCPUs (Intel Xeon).", "r²SCAN+SOC single point with band energies (9 atoms, 5×5×5 k-mesh, with a search for the band edges over many further k-points): 9 s on 16 vCPUs (Intel Xeon).", "Together these used 5.6 vCPU-minutes.", "Of these, the runs added for a study of the band edges with spin–orbit coupling (methods run: r²SCAN+SOC) used 2.4 vCPU-minutes.", "A calculation may also rest on runs that weren't added for it."]}}